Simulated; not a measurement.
{"formula": "Zn3WN4", "space_group": "Pmn2_1", "property": "point defect", "of": {"defect": "Mn on Zn's site", "site": ["Zn", "4b", 0.2487, 0.3324, 0.4993]}, "method": {"name": "HSE06 supercell at one k-point, with the atoms held where r²SCAN left them after a search in PBEsol, and corrected for its size", "program": "VASP 6.6.1, with our DFT code for the band gap and the permittivities, and pydefect 0.10.1 for the correction", "known_error": "Twelve levels of V to Ni in five semiconductors, none an oxide or halide, lay 0.2 eV too near the valence band on average and up to 0.75."}, "notes": ["VASP then ran HSE06 on six of the defect's structures and on the perfect cell, with the atoms held. Those are the states that were stable in r²SCAN or might become so, with any other spin that lay lowest in PBEsol but that neither of the two could hold, and the hybrid hasn't tested any other charge. The valence-band top is the perfect cell's highest level, moved by r²SCAN's step from its k-point to the true top, and the gap of 3.8 eV is HSE06's by our DFT code. These values leave out spin–orbit coupling, which hardly changes the ground state's gap.", "Only the nearest neighbours are listed, so longer bonds may be left out.", "The remaining notes are on the crystal's structure and ground state.", "The gap in r²SCAN is typically 20 to 30% too narrow, by our tests."], "caution": "Some of these results are doubtful; see the notes after them.", "values": {"host_band_gap_eV": 3.84, "stable_charges": [2, 1, 0], "transition_levels": [{"charges": "+2/+1", "above_valence_band_eV": 0.15, "below_conduction_band_eV": 3.69}, {"charges": "+1/0", "above_valence_band_eV": 0.59, "below_conduction_band_eV": 3.26}]}, "structure": {"cell": {"a": 6.514, "b": 5.634, "c": 5.309}, "sites": [["Zn", "2a", 0, 0.1676, 0], ["Zn", "4b", 0.2487, 0.3324, 0.4993], ["W", "2a", 0, 0.83, 0.5], ["N", "2a", 0, 0.1433, 0.6163], ["N", "2a", 0, 0.8292, 0.1498], ["N", "4b", 0.2366, 0.6735, 0.6159]], "relaxed_in": "r²SCAN", "starting_structure": "a calculated one from the Materials Project"}, "ground_state": {"method": "r²SCAN", "program": "our DFT code", "energy_above_hull_meV_per_atom": 0, "magnetic_order": "none"}, "notes_on_the_results": {"notes": ["Charges from +3 to −3 were calculated, in a supercell of 64 atoms whose images lie 10.1 Å apart. There, at one mean-value k-point, away from Γ, VASP relaxed 42 defect structures with PBEsol, and then, with r²SCAN, the best at each charge that the defect held. A relaxation stops, often at its first step in the second functional, once it is predicted to gain under 4 meV more in the first or 8 meV in the second, and that gain is counted. One that runs out of steps may have up to 50 meV left. The size correction (after Kumagai and Oba) uses a static permittivity of 11.4 to 13.6 by axis. Of two sites it is on the one that is lowest at a charge of +3, by 0.07 eV in PBEsol. Its other charges were started only there, and on another site its levels may differ.", "As the Fermi level rises through the gap, the defect's charge goes from +2 to +1, then 0. (+2/+1) lies 0.15 eV above the valence-band top and 3.69 eV below the conduction-band bottom. (+1/0) lies 0.59 eV above the valence-band top and 3.26 eV below the conduction-band bottom. No negative state was found to be stable in the gap (though the crossing (0/−1) lies only 0.05 eV inside the conduction band).", "Counting from the valence-band top, the study from r²SCAN's energies, in the same gap, has (+3/+2) at 0.28 eV; (+2/+1) at 0.62 eV; (+1/0) at 0.97 eV; (0/−1) at 3.69 eV.", "At a charge of +2, with three unpaired electrons and 84% of the atoms' spin on one Mn, it has 4 N at 1.88 to 1.90 Å, where Zn had 4 N at 2.03 Å. At a charge of +1, with four unpaired electrons and 90% of the atoms' spin on one Mn, it has 4 N at 1.95 to 2.01 Å, where Zn had 4 N at 2.03 Å. At a charge of 0, with five unpaired electrons and 93% of the atoms' spin on one Mn, it has 4 N at 2.06 Å, where Zn had 4 N at 2.03 Å.", "At a charge of −2, HSE06 leaves a force of 0.8 eV/Å, net of any in the perfect cell, on an atom of a localised state that misses being stable by 0.31 eV, so that state might gain up to some tenths of an eV by relaxing.", "Where Mn has a partly filled d or f shell, its levels are less sure, since its structures and spins come from semilocal functionals, and a hybrid too can misplace such a shell. That near the valence-band top, and at so high a charge, (+2/+1) may not lie in the gap at all, given the error of the correction for the cell's size.", "HSE06 often makes so wide a gap too narrow, by a few tenths of an eV or, in the widest, by over 2 eV, so levels may lie further from one edge or both than is given, and one just inside the true gap may be missed."]}, "run_times": {"this_property": ["Our DFT code, r²SCAN single point (16 atoms, 48 k-points): 11 s on 4 vCPUs (AMD EPYC).", "Our DFT code, HSE06 single point with band energies (16 atoms, 54 k-points, bands at 6 k-points): 1.8 min on 16 vCPUs (AMD EPYC).", "Our DFT code, r²SCAN single point with band energies (16 atoms, 108 k-points, bands at 4 k-points): 21 s on 4 vCPUs (AMD EPYC).", "Our DFT code, r²SCAN DFPT Γ-point phonons, permittivity and Born charges with their ground state (16 atoms, 48 k-points, further k-points of its own for the field's response): 45 s on 16 vCPUs (AMD EPYC).", "pydefect, finite-size charge corrections, 48 runs: 1 to 4 s each on 4 vCPUs, summing to 2.0 min.", "Its runs, timed or not, include those on the perfect crystal, and the semilocal search for the defect's structures."]}}